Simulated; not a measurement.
{"formula": "OsSe2Br12", "space_group": "C2/m", "property": "effective masses", "method": {"name": "r²SCAN+rVV10 without spin–orbit coupling or phonons, as the bare bands' conductivity masses, averaged over each edge's carriers at 300 K", "program": "The DFT code and BoltzTraP2 26.3.1"}, "notes": ["A carrier's mass is the harmonic mean over directions.", "The distance to the next band is the least at one k-point, among the states within 0.1 eV of the edge.", "Spin–orbit coupling on its heavy atoms can change the masses markedly.", "The moments are held in their order, which a real crystal may have lost at 300 K. Another order, even of nearly the same energy, can halve or double a heavy mass.", "Values are capped at 50 mₑ. A heavier mass is only rough, and the interpolation's noise can make it far too light.", "The remaining notes are on the crystal's structure and ground state.", "Without a U, the gap in r²SCAN+rVV10 of a compound with moments on an open d shell can be several times too narrow.", "The magnetic orders were compared without spin–orbit coupling, which is strong on Os, and can change which is lowest.", "r²SCAN+rVV10 can choose the wrong magnetic order, or give one to a crystal that really has none."], "caution": "Some of these results are doubtful; see the notes after them.", "structure": {"cell": {"a": 14.012, "b": 11.118, "c": 6.427, "beta": 114.08}, "sites": [["Os", "2a", 0, 0, 0], ["Se", "4i", 0.2837, 0, 0.2804], ["Br", "4i", 0.1213, 0, 0.8074], ["Br", "4i", 0.3597, 0, 0.6851], ["Br", "8j", 0.1095, 0.1572, 0.2643], ["Br", "8j", 0.1246, 0.3373, 0.7915]], "relaxed_in": "r²SCAN+rVV10", "starting_structure": "a calculated one from the Materials Project"}, "values": {"electron_mass_mₑ": 9.5, "electron_masses_by_direction_mₑ": {"along a": 5.0, "along b": 9.2, "normal to the ab plane": "over 50"}, "electron_density_of_states_mass_mₑ": 7.9, "effective_density_of_conduction_states_at_300_K_per_cm3": 5.5e+20, "distance_to_the_next_conduction_band_of_its_spin_eV": 0.0, "hole_mass_mₑ": 7.8, "hole_masses_by_direction_mₑ": {"at 2° from a": 4.0, "along b": 8.6, "at 2° from the normal to the ab plane": "over 50"}, "hole_density_of_states_mass_mₑ": 5.5, "effective_density_of_valence_states_at_300_K_per_cm3": 3.3e+20, "distance_to_the_next_valence_band_of_its_spin_eV": 0.34}, "ground_state": {"method": "r²SCAN+rVV10", "program": "dft", "energy_above_hull_meV_per_atom": 2, "magnetic_order": "antiferromagnetic"}, "notes_on_the_results": {"notes": ["Electrons: 5.04 mₑ along a, 9.19 along b and 100 normal to the ab plane, with a harmonic mean of 9.47. Their density-of-states mass, with all bands and valleys, is 7.88 mₑ. At the edge's own wavevector, the next band of its spin lies 0.11 eV higher. Among the states within 0.1 eV of the edge, that vertical distance falls to zero.", "Holes: 4.00 mₑ at 2° from a, 8.64 along b and 53 at 2° from the normal to the ab plane, with a harmonic mean of 7.80. Their density-of-states mass, with all bands and valleys, is 5.54 mₑ. At the edge's own wavevector, the next band of its spin lies 0.39 eV lower. Among the states within 0.1 eV of the edge, that vertical distance falls to about 0.34 eV.", "The gap of these bands, 0.44 eV, is well under HSE06's, 1.34, so their edges may be other states than the real ones, or have other shapes.", "The magnetic cell is twice as large as the crystal's primitive cell. That folds the bands, so the next band can be the same one, brought from another wavevector."], "on_the_method": {"known_error": "We have no test on magnets or on crystals of molecules or on bands as narrow as its electrons' and holes', whose masses depend strongly on the functional, and whose real carriers often hop as small polarons."}}, "run_times": {"this_property": ["r²SCAN+rVV10 single point with band energies, 6 runs (30 atoms, 48 k-points, spin-polarised): from 28 s (bands at 1 k-point) to 4.3 min (bands at 320 k-points) on 16 vCPUs, summing to 13 min.", "BoltzTraP2, band interpolation and Boltzmann transport (30 atoms, 8 bands, 215 irreducible k-points): 4 s on 4 vCPUs (Intel Xeon).", "Together these used 3.4 vCPU-hours."]}}